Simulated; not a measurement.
{"property": "XPS core-level shifts at a defect", "host": "bixbyite Y₂O₃", "formula": "Y2O3", "space_group": "Ia-3", "defect": "F on a site of O next to Ge on a site of Y", "symbol": "F_O–Ge_Y(0)", "charge": 0, "series": ["Core-level shifts of Ge in bixbyite Y₂O₃", "Core-level shifts of F in bixbyite Y₂O₃", "Core-level shifts of the host's atoms around a guest on a site of O next to Ge on a site of Y in bixbyite Y₂O₃"], "method": "Every value is calculated by DFT, and not measured, in the plane-wave PAW program VASP 6.6.1. The cell has 160 sites, on a lattice from r²SCAN in our DFT code, with one mean-value k-point, a cutoff of 410 eV, a finer grid for the density than usual and the PAW files F, Ge_d_GW, O and Y_sv. The start is the lowest state of this charge in an earlier search of many sites, shapes and spins, in r²SCAN and HSE06. Its relaxation is in the meta-GGA r²SCAN, as a closed shell. That state's bonds, charges and core levels are used to choose at most three atoms, within 5.5 Å of the defect. On that structure, r²SCAN, the screened hybrid HSE06 and the GGA PBEsol give each one's binding energy as the difference of two total energies (ΔSCF), without and with a whole core hole. Its electron leaves the cell, the valence electrons relax, and the atoms and the other core electrons are held. The hole has no spin, and there is no spin–orbit coupling. Such an energy holds a constant of the PAW file, so only its shift is given, from a reference in the same supercell. Our own code aligns each cell with the perfect one by its far atoms' core levels, and takes out the potential of a charged defect's images, as Kumagai and Oba's point charges (Phys. Rev. B 89, 195205) in the crystal's calculated static permittivity. Bader charges are from critic2, with the smooth valence density summed in the whole density's basins, so they can differ from all-electron ones. The warm-ups start from neutral atoms' density, which in a charged cell draws a harmless warning from VASP's mixer (BRMIX).", "definitions": "A positive shift is to a higher binding energy. It's that between two peaks of one sample, with one Fermi level, in the limit of few defects. A defect that moves the Fermi level also moves all the peaks together, which isn't counted. A charged defect's own potential is counted, with no screening by free carriers or by a nearby defect of the other sign. The initial-state part is from the Kohn–Sham core level in the ground state, and the screening part is the rest, which is negative where the electrons screen the hole better than at the reference. The final state is the one that an SCF with a closed shell reached, and there are no satellites, widths or intensities. Few atoms lie beside a dilute defect, so a shift doesn't show that its peak could be seen. A small v is a vacancy.", "lab_check": "This method missed its lab check, whose mark was a mean miss of 25%. On 36 shifts of a host's atom with one or two known bonds changed, r²SCAN's mean miss was 0.63 eV, or 56% of the measured shifts' mean size (59% in HSE06 and 52% in PBEsol). Of the 34 that were measured at 0.3 eV or more, it gave 33 the right sign and 1 almost no shift, but it gave the smaller shift of Si–H in silicon the wrong sign. All are lines of O, C, Si, Ge or As, so no metal's line was checked, and none was measured at a lone defect in a bulk crystal. They are of the same bond at a surface, at an interface or in a film, where its strain, screening and charge differ. Our shift was too large in 13 of the 14 where our defect was charged (mostly O–H), and too small in 15 of the 22 where it was neutral. On 6 shifts between two forms of a guest, mostly in heavily doped or implanted samples, r²SCAN's mean miss was 2.55 eV (89%), with every sign right. Most of that miss is from two shifts in SiO₂ between forms of opposite charge, which it made about 2.5 times too large.", "known_error": "In our tests in r²SCAN, a cell about twice as large moved 35 shifts at 16 charged defects by a mean 0.02 eV (1.5% of their mean size) and at most 0.08, and 12 shifts at 6 neutral ones by a mean 0.04 eV (6%) and at most 0.15, at a deep defect in silicon. A cutoff of 600 eV with harder PAW files for the light elements moved 20 shifts by a mean 0.01 eV (0.7%). Like atoms' core levels in the perfect cells differ by up to 0.04 eV, and mostly by under 0.01, so a shift of under 0.1 eV means little. Searching 61 defects again, with three times the random moves, found a lower state at 7 of their 183 stable charges (4%).", "lines": [{"line": "Ge 2p", "atom": "Ge1", "which": "the defect's own Ge", "neighbours_in_r²SCAN": "3 O at 1.95 to 2.04 Å", "Bader_charge_in_r²SCAN_e": 1.29, "against": "the line of Ge_Y(+1) in the same crystal", "shift_eV": {"r²SCAN": -1.49, "HSE06": -1.49, "PBEsol": -1.34}, "agreement_between_methods": "The three methods agree on the sign. They span 0.15 eV, or 10% of their mean size.", "parts_in_r²SCAN_eV": {"initial_state": -1.4, "screening": -0.09}, "alignment_and_images_included_in_r²SCAN_eV": -0.23, "reference_sites_in_r²SCAN": [{"neighbours": "4 O at 1.82 Å", "Bader_charge_e": 2.39}]}, {"line": "F 1s", "atom": "F2", "which": "the defect's own F", "neighbours_in_r²SCAN": "3 Y at 2.25 to 2.42 Å and 2 O at 2.75 to 2.78 Å", "Bader_charge_in_r²SCAN_e": -0.85, "against": "the line of F_O(+1) in the same crystal", "shift_eV": {"r²SCAN": -1.06, "HSE06": -1.08, "PBEsol": -0.96}, "agreement_between_methods": "The three methods agree on the sign. They span 0.12 eV, or 12% of their mean size.", "parts_in_r²SCAN_eV": {"initial_state": -0.99, "screening": -0.07}, "alignment_and_images_included_in_r²SCAN_eV": -0.26, "reference_sites_in_r²SCAN": [{"neighbours": "4 Y at 2.35 to 2.48 Å and 5 O at 2.87 to 3.02 Å", "Bader_charge_e": -0.86}]}, {"line": "Y 3d", "atom": "Y6", "which": "the Y whose bonds the defect changes most, or one of several such, which is on or near a site of its own, 2.2 Å from the nearest part of the defect", "neighbours_in_r²SCAN": "5 O at 2.23 to 2.32 Å and 1 F at 2.25 Å", "Bader_charge_in_r²SCAN_e": 2.21, "against": "the line of Y on the same kind of site in the perfect crystal", "shift_eV": {"r²SCAN": 0.23, "HSE06": 0.25, "PBEsol": 0.22}, "shift_from_the_mean_line_of_all_its_sites_eV": {"r²SCAN": 0.2, "HSE06": 0.22, "PBEsol": 0.19}, "agreement_between_methods": "The three methods agree on the sign. They span 0.03 eV, or 13% of their mean size.", "parts_in_r²SCAN_eV": {"initial_state": 0.19, "screening": 0.04}, "alignment_and_images_included_in_r²SCAN_eV": -0.02, "reference_sites_in_r²SCAN": [{"share": 0.25, "neighbours": "6 O at 2.28 Å", "Bader_charge_e": 2.21, "shift_from_the_mean_eV": 0.08}, {"is_this_atom's": true, "share": 0.75, "neighbours": "6 O at 2.25 to 2.33 Å", "Bader_charge_e": 2.2, "shift_from_the_mean_eV": -0.03}]}], "structure_in_r²SCAN": {"shape": "One Ge lies 0.38 Å from a 6-fold site of Y, with 3 O at 1.95 to 2.04 Å. One F lies 0.42 Å from a 4-fold site of O, with 3 Y at 2.25 to 2.42 Å and 2 O at 2.75 to 2.78 Å. Those two atoms are 2.99 Å apart. The site of Y that holds Ge is of kind 1 of 2, which has 6 O at 2.28 Å in the perfect crystal.", "largest_force_eV_per_Å": 0.03, "triplet_above_the_closed_shell_at_this_structure_and_k_point_eV": 3.22, "nearest_and_most_shifted_atoms": {"columns": "atom, x, y and z (Å from the defect's middle), Bader charge (e), and initial-state shift (eV; F 1s, Ge 2p, O 1s and Y 3d) from its own site in the perfect crystal, or for one of the defect's own atoms from its reference", "rows": ["Ge1 -0.811 0.956 0.813 +1.29 -1.40", "F2 0.811 -0.956 -0.813 -0.85 -0.99", "O3 -1.529 2.293 2.041 -1.42 +0.62", "O4 -1.859 1.856 -0.685 -1.43 +0.41", "O5 -1.995 -0.439 1.716 -1.42 +0.40", "Y6 -0.510 -1.863 -2.388 +2.21 +0.19", "Y7 2.259 -1.471 0.830 +2.23 +0.12", "Y8 1.885 0.878 -1.972 +2.21 +0.03", "O9 3.449 -0.189 -0.754 -1.47 -0.05", "O10 0.999 -0.545 -3.558 -1.47 -0.01", "O11 1.234 2.364 -0.569 -1.42 -0.52", "O12 1.087 -0.426 2.425 -1.43 -0.54", "O13 -1.497 -2.935 -0.706 -1.47 +0.10", "Y14 -3.165 3.180 0.697 +2.20 +0.04", "Y15 -2.817 0.848 3.384 +2.20 +0.03", "O16 1.032 -3.125 1.718 -1.46 -0.09", "Y17 2.204 3.846 0.677 +2.20 -0.18", "Y18 2.552 0.848 3.373 +2.20 -0.20"]}, "references": {"F_O(+1)": "One F lies on a 4-fold site of O, with 4 Y at 2.35 to 2.48 Å and 5 O at 2.87 to 3.02 Å.", "Ge_Y(+1)": "One Ge lies on a 6-fold site of Y, with 4 O at 1.82 Å. The site of Y that holds Ge is of kind 2 of 2, which has 6 O at 2.25 to 2.33 Å in the perfect crystal."}, "primitive_cell_Å": ["5.3045 5.3045 5.3045", "5.3045 -5.3045 -5.3045", "-5.3045 5.3045 -5.3045"], "supercell_matrix": [[-1, 1, 0], [0, -1, 1], [1, 2, 1]], "nearest_image_Å": 15}, "run_times": ["r²SCAN relaxation in VASP, with core levels and a triplet's single point, 3 runs (160 atoms): 1,073 to 1,563 s each on 16 vCPUs (AMD EPYC).", "r²SCAN relaxation of the perfect cell in VASP, with core levels (160 atoms): 748 s on 16 vCPUs (AMD EPYC).", "r²SCAN single point in VASP, and its Bader charges in critic2, 4 runs (160 atoms): 571 to 1,003 s each on 16 vCPUs (AMD EPYC, Intel Xeon).", "r²SCAN single points without a core hole and with each, in VASP, from a semilocal warm-up, 5 runs (160 atoms): 903 to 2,745 s each on 16 vCPUs (AMD EPYC, Intel Xeon).", "HSE06 single point without a core hole, in VASP, from a semilocal warm-up, 4 runs (160 atoms): 2,624 to 5,679 s each on 16 vCPUs (AMD EPYC, Intel Xeon).", "HSE06 single point with a core hole, in VASP, from a semilocal warm-up, 8 runs (160 atoms): 2,953 to 5,421 s each on 16 vCPUs (AMD EPYC, Intel Xeon).", "PBEsol single points without a core hole and with each, in VASP, from a semilocal warm-up, 5 runs (160 atoms): 345 to 1,130 s each on 16 vCPUs (AMD EPYC, Intel Xeon).", "PBEsol single point without a core hole, in VASP, from a semilocal warm-up (160 atoms): 372 s on 16 vCPUs (AMD EPYC)."]}